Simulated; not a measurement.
{"formula": "BaInSb", "space_group": "Cm", "property": "relaxed structure and formation energy", "method": {"name": "r²SCAN+rVV10", "program": "dft"}, "notes": ["A learned potential took the relaxation's first steps, and DFT finished it. No distortion of lower symmetry was looked for, except any that an order of spins or orbitals brings, so the crystal may be unstable against one.", "The values with spin–orbit coupling rest on a further run, with no atom moved. All the others leave it out.", "The hull is built from a list of measured and predicted phases of these elements, in the same method. Most of those were relaxed by a learned potential and then loosely by DFT, which in a few left the potential's cell as it was.", "A label such as Ba1 counts that element's sites, in the structure's order.", "The formation energy is relative to bcc Ba, fcc In and rhombohedral Sb."], "caution": "Some of these results are doubtful; see the notes after them.", "structure": {"cell": {"a": 12.721, "b": 4.931, "c": 7.02, "beta": 108.34}, "sites": [["Ba", "2a", 0, 0, 0], ["Ba", "2a", 0.3688, 0, 0.4315], ["In", "2a", 0.0908, 0, 0.5456], ["In", "2a", 0.6595, 0, 0.8847], ["Sb", "2a", 0.2945, 0, 0.8957], ["Sb", "2a", 0.6571, 0, 0.3371]], "relaxed_in": "r²SCAN+rVV10", "before_relaxation": {"source": "a calculated one from the Alexandria database", "space_group": "Cm", "cell": {"a": 12.806, "b": 5.01, "c": 7.117, "beta": 108.25}, "sites": [["Ba", "2a", 0, 0, 0], ["Ba", "2a", 0.3652, 0, 0.4285], ["In", "2a", 0.0884, 0, 0.5446], ["In", "2a", 0.6582, 0, 0.8768], ["Sb", "2a", 0.295, 0, 0.8941], ["Sb", "2a", 0.6552, 0, 0.3347]]}}, "values": {"formation_energy_eV_per_atom": -0.855, "energy_above_hull_meV_per_atom": 61, "cohesive_energy_eV_per_atom": 3.41, "band_gap_eV": 0.4, "gap_is_direct": false, "least_direct_gap_eV": 0.78, "density_g_per_cm3": 5.94, "volume_Å3_per_atom": 34.84, "magnetic_order": "none", "formation_energy_with_spin_orbit_eV_per_atom": -0.857, "band_gap_with_spin_orbit_eV": 0.34, "least_direct_gap_with_spin_orbit_eV": 0.71, "dimensions_of_bonding": 3, "is_polar": true, "nearest_neighbours_Å": {"In–Sb": 2.96, "Ba–In": 3.45, "Ba–Sb": 3.5}, "neighbours": {"Ba1": "5 In at 3.45 to 4.15 Å and 4 Sb (2 at 3.50 and 2 at 3.56 Å) [1 more Sb at 4.04 Å]", "Ba2": "5 Sb at 3.56 to 3.93 Å and 4 In (2 at 3.64, 1 at 3.86 and 1 at 4.05 Å)", "In1": "3 Sb (1 at 2.96 and 2 at 3.12 Å), 2 In at 3.35 Å and 5 Ba (3 at 3.64, 1 at 3.72 and 1 at 3.86 Å)", "In2": "3 Sb (2 at 2.99 and 1 at 3.19 Å), 2 In at 3.35 Å and 4 Ba (2 at 3.45, 1 at 4.05 and 1 at 4.15 Å) [1 more Sb at 3.83 Å]", "Sb1": "3 In (1 at 2.96 and 2 at 2.99 Å) and 4 Ba (2 at 3.50, 1 at 3.58 and 1 at 3.67 Å) [1 more Ba at 4.04 Å]", "Sb2": "3 In (2 at 3.12 and 1 at 3.19 Å) and 5 Ba (4 at 3.56 and 1 at 3.93 Å) [1 more In at 3.83 Å]"}, "lowest_mixture_of_other_formulas": [{"formula": "Ba5In4Sb6", "space_group": "Pmmn", "share_of_atoms": 0.556, "formation_energy_eV_per_atom": -0.953, "structure_is_from": "the Materials Project"}, {"formula": "Ba3InSb3", "space_group": "Pnma", "share_of_atoms": 0.259, "formation_energy_eV_per_atom": -1.121, "structure_is_by_analogy": true}, {"formula": "BaIn4", "space_group": "I4/mmm", "share_of_atoms": 0.185, "formation_energy_eV_per_atom": -0.516, "structure_is_from": "the Materials Project"}], "energy_above_that_mixture_meV_per_atom": 61}, "notes_on_the_results": {"notes": ["With a gap as narrow as this crystal's, r²SCAN+rVV10 can put the wrong valley lowest, as it does in Ge.", "Another structure of this formula, one from Alexandria in space group Pnma, lies 61 meV per atom below the crystal. That structure has a formation energy of −0.915 eV per atom and 36.2 Å³ per atom, and is listed with 12 atoms in its primitive cell. On its own mesh of k-points, that structure's gap is zero in r²SCAN+rVV10.", "No moments survive from a start with parallel spins.", "The band gap is indirect, from a point near k = (0.83, 0, −0.22) to the zone-boundary point k = (0, 0, 0.5). The least direct gap lies at a point near k = (0.77, 0, −0.24). Here k is in the reciprocal axes of the conventional cell.", "In r²SCAN+rVV10, a gap as narrow as this crystal's is often half the real one, or less."], "on_the_method": {"known_error": "On compounds with a large volume per atom in our tests, it missed measured formation enthalpies by 0.06 eV per atom and volumes by 1.7% on average. Its competing phases and elements may have used any of our builds. Put on one zero, their energies agreed within 0.13 meV per atom in nine of ten, but about one magnetic run in fifty ended in another state."}}, "run_times": {"relaxation_and_ground_state": ["The learned potential PET-MAD, first guess at the structure, which DFT may not use (6 atoms): 9 s on 4 vCPUs (Intel Xeon).", "r²SCAN+rVV10 single point, 3 runs (6 atoms): from 10 s (60 k-points) to 20 s (216 k-points) on 4 vCPUs (AMD EPYC), summing to 45 s.", "r²SCAN+rVV10 relaxation (6 atoms, 100 k-points, 9 steps): 16 s on 16 vCPUs (AMD EPYC).", "r²SCAN+rVV10 single point with band energies (6 atoms, 135 k-points, bands at 165 k-points): 12 s on 16 vCPUs (AMD EPYC).", "r²SCAN+rVV10 single point with band energies, 3 runs (6 atoms, 135 k-points): from 11 s (bands at 26 k-points) to 17 s (bands at 54 k-points) on 4 vCPUs (AMD EPYC), summing to 44 s.", "r²SCAN+rVV10+SOC single point with band energies (6 atoms, 60 k-points, bands at 11 k-points): 12 s on 16 vCPUs (AMD EPYC).", "Together these used 17 vCPU-minutes."]}}